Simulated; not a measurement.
{"series": "MoO(CH2CHCH2)*, on the clean faces of conductors", "what_changes": "the face", "about": "These values are gathered from the members' own records, and the series may have further members that aren't given here. A pair of members is compared in the methods that have both. The methods disagree on it if two put it in opposite orders, each by more than any stated margin, and it's otherwise too close to tell if one is within that margin. Signs are counted likewise. A percentage is null where the mean size is within the margin. Agreement between methods doesn't show that they're right.", "quantities": [{"quantity": "the energy of Mo(solid) + 3 CH4(g) + H2O(g) → MoO(CH2CHCH2)* + 4.5 H2(g), in eV", "methods_and_checks": ["Plane-wave PAW DFT. rev-vdW-DF2 made the structures and vibrations, from starts that learned potentials proposed, and r²SCAN+rVV10, optB88-vdW and RPBE are single points on those structures. optB88-vdW is close kin to rev-vdW-DF2, so their agreement shows little, and RPBE has no dispersion, so it binds large fragments too weakly. A star marks what is adsorbed. Each fragment is alone in its cell on a clean face, where a film that grows is crowded and rough. Energies are electronic, with no zero-point energy unless they say so. Against 9 binding energies of H, O and small molecules on Ru, Rh and Ir, derived from measurements, the mean absolute error was 0.33 eV (29% of the mean size) in rev-vdW-DF2, 0.49 (43%) in r²SCAN+rVV10, 0.33 (29%) in optB88-vdW and 0.29 (25%) in RPBE. In rev-vdW-DF2, all of them were too strong. RPBE's error is mostly that of NH₃ and two alkanes, which it binds too weakly or not at all. In rev-vdW-DF2, 7 differences between them of over 0.2 eV (0.61 on average) were 25% off, and 100% had the right sign. So rev-vdW-DF2 missed our pass mark (0.2 eV and 25%, with differences under 50% off and 85% right in sign). Trends between faces are barely tested. No measured case had a halogen, a precursor or a large ligand, or was on Mo or a compound. In all 26 whole reactions that were checked against tabulated enthalpies (of metal halides, carbonyls and RuO₄), all four methods put the way from the gaseous precursor to the film too far uphill, by a mean 1.6 to 1.9 eV a molecule (47% to 57% of the mean size). Their spread doesn't show this error, and how it's shared among the steps is unknown."], "members": [{"member": "Mo(110)", "rev-vdW-DF2": 0.45, "r²SCAN+rVV10": 0.51, "optB88-vdW": 0.38, "RPBE": 2.01}, {"member": "Mo(111)", "rev-vdW-DF2": 0.04, "r²SCAN+rVV10": 0.05, "optB88-vdW": 0.07, "RPBE": 1.59}, {"member": "Mo(321)", "rev-vdW-DF2": -0.09, "r²SCAN+rVV10": -0.08, "optB88-vdW": -0.11, "RPBE": 1.44}], "agreement": {"margin": 0.05, "all methods but RPBE": {"on_each_member's_sign": {"agree": 2, "disagree": 0, "too_close_to_tell": 1}, "on_each_pair's_order": {"agree": 3, "disagree": 0}}, "all methods": {"on_each_member's_sign": {"agree": 1, "disagree": 1, "too_close_to_tell": 1}, "on_each_pair's_order": {"agree": 3, "disagree": 0}}, "r²SCAN+rVV10 against rev-vdW-DF2": {"on_each_member's_sign": {"agree": 2, "disagree": 0, "too_close_to_tell": 1}, "on_each_pair's_order": {"agree": 3, "disagree": 0}, "mean_difference": 0.0267, "mean_absolute_difference_as_percent_of_the_mean_size": 13.8, "mean_absolute_difference_in_changes_between_members_as_percent_of_their_mean_size": 9.3}, "optB88-vdW against rev-vdW-DF2": {"on_each_member's_sign": {"agree": 2, "disagree": 0, "too_close_to_tell": 1}, "on_each_pair's_order": {"agree": 3, "disagree": 0}, "mean_difference": -0.02, "mean_absolute_difference_as_percent_of_the_mean_size": 20.7, "mean_absolute_difference_in_changes_between_members_as_percent_of_their_mean_size": 18.5}, "RPBE against rev-vdW-DF2": {"on_each_member's_sign": {"agree": 1, "disagree": 1, "too_close_to_tell": 1}, "on_each_pair's_order": {"agree": 3, "disagree": 0}, "mean_difference": 1.55, "mean_absolute_difference_as_percent_of_the_mean_size": 800.0, "mean_absolute_difference_in_changes_between_members_as_percent_of_their_mean_size": 5.6}}}]}